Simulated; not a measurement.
{"formula": "Pt6Zn5In", "space_group": "Immm", "property": "orbital make-up of the electronic states", "method": {"name": "r²SCAN, with Löwdin's projections of the states", "program": "our DFT code", "known_error": "In our tests on 61 crystals, our DFT code and VASP agreed within 0.05 eV on a centre and 1 point on a share nine times in ten, but another choice of orbitals often changes a share by 10 to 60% of itself, and typically moves a centre by 0.1 eV, or by 0.3 for an early metal's d and 0.7 for a metal's p."}, "notes": ["Our DFT code projects the states on free atoms' orbitals, made orthogonal by Löwdin's method, and our own script averages over energy, so counts and shares are approximate.", "A shell's centre is the mean energy of the middle 80% of its filled states, over all its element's atoms, and its marks are the means around their 10% and 90% points. Its count includes its share of the bonds, so a formally empty shell has one too.", "In our tests against measurement (in arXiv:1505.05245 and arXiv:2007.11150), r²SCAN put the d states of Zn and Cd 1.6 to 3.2 eV too high.", "Energies are from the Fermi level, and states are counted down to −12 eV, or −17 for Zn 3d, In 5s and In 5p. A shell may have gaps between its marks, so its centre is a mean and needn't be a level. Weight in a distant band can pull a mark far out, and the centre too.", "Densities of states are of both spins, and are converged to about 5%, except beside narrow peaks and in dips. Those at the Fermi level are averaged over about 0.1 eV, so beside a steep edge they take in its tail.", "These states are calculated without spin–orbit coupling, which would split In 5p and Pt 5d."], "caution": "Some of these results are doubtful; see the notes after them.", "structure": {"cell": {"a": 4.053, "b": 7.15, "c": 12.199}, "sites": [["Pt", "4g", 0, 0.2353, 0], ["Pt", "8l", 0, 0.2567, 0.3314], ["Zn", "2b", 0, 0.5, 0.5], ["Zn", "4i", 0, 0, 0.17], ["Zn", "4j", 0.5, 0, 0.331], ["In", "2c", 0.5, 0.5, 0]], "relaxed_in": "r²SCAN", "starting_structure": "a calculated one from the Alexandria database"}, "values": {"filled_shells": {"Pt 5d": {"electrons_per_atom": 9.3, "centre_eV": -3.48, "lower_mark_eV": -6.0, "upper_mark_eV": -1.8}, "Zn 3d": {"electrons_per_atom": 10.0, "centre_eV": -7.52, "lower_mark_eV": -8.0, "upper_mark_eV": -6.5}, "In 5s": {"electrons_per_atom": 1.2, "centre_eV": -7.08, "lower_mark_eV": -9.9, "upper_mark_eV": -1.7}, "In 5p": {"electrons_per_atom": 2.6, "centre_eV": -4.7, "lower_mark_eV": -8.4, "upper_mark_eV": -0.9}}, "states_at_the_fermi_level_per_eV_per_atom": 0.19, "mean_states_per_eV_per_atom_in_ranges_from_the_fermi_level": {"−1.5 to 0 eV": 0.29, "−0.3 to 0 eV": 0.22, "0 to 0.3 eV": 0.17, "0 to 1.5 eV": 0.28}, "shares_at_the_fermi_level_percent": {"Pt 5d": 38, "In 5p": 12, "In 5s": 2, "Zn 3d": 2, "the rest": 46}, "states_at_the_fermi_level_per_eV_per_atom_of_its_element": {"Pt 5d": 0.15, "Zn 3d": 0.008, "In 5s": 0.055, "In 5p": 0.28}}, "ground_state": {"method": "r²SCAN", "program": "our DFT code", "energy_above_hull_meV_per_atom": 27, "magnetic_order": "none"}, "notes_on_the_results": {"notes": ["Within 1.5 eV of the Fermi level the density of states, per eV and atom and averaged over about 0.1 eV, is highest (0.58) at the lower end of that range. Within 1.5 eV of the Fermi level it is lowest (0.17) at +0.15 eV.", "The rest of the states lies in shells that aren't named, such as most elements' outer s, or in no orbital, as between the atoms. At the Fermi level it is so large that the named shells are a poor description. Most metals' empty p shells aren't projected on, so their neighbours' counts and shares take in part of that weight."]}, "run_times": {"this_property": ["Our DFT code, r²SCAN single point with density of states (12 atoms, 9×9×9 k-mesh, 17×17×17 k-mesh for the density of states): 78 s on 16 vCPUs (AMD EPYC)."]}}